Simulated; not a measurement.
{"formula": "ZnInAsTe", "space_group": "R3m", "property": "surface energy and band edges", "of": {"face": "(0 1 -1 8)", "terminations": ["half a plane of InAs, with ZnTe at 0.17 Å beneath it as cut", "half a plane of InAs, with ZnTe at 1.98 Å beneath it as cut"]}, "method": {"name": "r²SCAN+rVV10 on a slab, with HSE06 for the band edges that are marked so", "program": "dft", "known_error": "In our tests on ten faces, ionisation energies were on average 0.4 eV off in HSE06 and 0.8 in r²SCAN, and up to 1.1 and 1.7 too low (MgO), and seven faces' affinities 0.3 and 0.4 eV off on average, and up to 0.9 and 1.2; the surface energy is untested."}, "notes": ["The cut leaves half of one plane on each side, and a face that ends in a whole plane can have very different values.", "The cut breaks 2.9 In–Te (2.85 Å), 1.9 In–As (2.62 Å), 1.9 Zn–Te (2.65 Å) and 1.0 Zn–As (2.42 Å) bonds per nm², for the two new faces together.", "The slab's two sides differ, so its energy and stress are their means, and any pair of numbers is in the order of the terminations.", "The slab is bare and stoichiometric. A learned potential (PET-OMat) chose its cut and starting positions, from which r²SCAN+rVV10 relaxed it, with its middle held. A reconstruction may have been missed.", "The remaining notes are on the crystal's structure and ground state.", "Without spin–orbit coupling, a narrow gap in r²SCAN+rVV10 of a compound of Sb, Te, Hg or Tl can be too wide as well as too narrow.", "With spin–orbit coupling a gap in r²SCAN+rVV10 is usually too narrow, so it needn't be nearer the real one than the gap without."], "structure": {"cell": {"a": 4.303, "c": 21.095}, "sites": [["Zn", "3a", 0, 0, 0], ["In", "3a", 0, 0, 0.4875], ["As", "3a", 0, 0, 0.1149], ["Te", "3a", 0, 0, 0.6227]], "relaxed_in": "r²SCAN+rVV10", "starting_structure": "a calculated one, made by putting other elements into a structure from the Materials Project or the Crystallography Open Database and relaxing it with the learned potential PET-OMat", "slab": {"atoms": 80, "thickness_A": 21.5, "surface_cell": {"a": 4.3, "b": 24.35, "gamma": 90.0}}}, "values": {"mean_surface_energy_J_per_m2": 0.65, "ionisation_energy_eV": [5.22, 5.44], "electron_affinity_eV": [4.56, 4.78], "ionisation_energy_hse06_eV": [5.4, 5.64], "electron_affinity_hse06_eV": [4.39, 4.63], "mean_tensile_surface_stress_averaged_over_directions_N_per_m": 0.4, "outer_atoms_move_out_from_slab_middle_A": [{"In": -0.59, "As": 0.21}, {"In": -0.37, "As": 0.3}]}, "ground_state": {"method": "r²SCAN+rVV10", "program": "dft", "energy_above_hull_meV_per_atom": 10, "magnetic_order": "none"}, "notes_on_the_results": {"notes": ["The values leave out spin–orbit coupling, which takes the crystal's gap from 0.66 to 0.47 eV, and can move both band edges.", "Another cut of this face gives 0.57 J/m², as the mean of its two sides."]}, "run_times": {"this_property": ["The learned potential PET-OMat, first guess at the structure, which DFT may not use (4 atoms): 8 s on 4 vCPUs (AMD EPYC).", "The learned potential PET-OMat, screening and relaxations of candidate slabs, 3 runs (at most 128 atoms): from 39 s (1 face) to 2.6 min (12 faces) on 16 vCPUs (Intel Xeon), summing to 4.0 min.", "r²SCAN+rVV10 relaxation in a fixed cell, 2 runs (cell with vacuum): 4 s (28 atoms, 9 k-points, 4 steps) and 7 s (56 atoms, 6 k-points, 6 steps) on one H100 GPU.", "r²SCAN+rVV10 relaxation in a fixed cell, 7 runs (cell with vacuum): from 36 s (16 atoms, 18 k-points, 5 steps) to 3.5 min (80 atoms, 6 k-points, 7 steps) on 16 vCPUs, summing to 10 min.", "r²SCAN+rVV10 single point, 10 runs: from 19 s (4 atoms, 256 k-points) to 3.9 min (8 atoms, 1,209 k-points) on 4 vCPUs, summing to 12 min.", "r²SCAN+rVV10 single point, 14 runs: from 19 s (28 atoms, 8 k-points, cell with vacuum) to 6.0 min (80 atoms, 39 k-points, cell with vacuum) on 16 vCPUs, summing to 26 min.", "r²SCAN+rVV10 single point, 3 runs (cell with vacuum): from 5 s (40 atoms, 21 k-points) to 8 s (80 atoms, 14 k-points) on one H100 GPU, summing to 19 s.", "r²SCAN+rVV10 single point with band energies, 2 runs (cell with vacuum): 84 s (40 atoms, 16 k-points, bands at 20 k-points) and 7.4 min (80 atoms, 14 k-points, bands at 15 k-points) on 16 vCPUs (AMD EPYC).", "r²SCAN+rVV10 single point with band energies (4 atoms, 196 k-points, bands at 1 k-point): 8 s on 4 vCPUs (Intel Xeon 6975P-C).", "r²SCAN+rVV10 single point with band energies (40 atoms, 21 k-points, bands at 21 k-points, cell with vacuum): 6 s on one H100 GPU.", "HSE06 single point with band energies (4 atoms, 196 k-points, bands at 2 k-points): 27 s on 16 vCPUs (Intel Xeon).", "HSE06 single point, 3 runs (cell with vacuum): from 8.9 min (16 atoms, 15 k-points) to 20 min (28 atoms, 8 k-points) on 16 vCPUs (AMD EPYC), summing to 39 min.", "HSE06 single point (56 atoms, 4 k-points, cell with vacuum): 49 min on 32 vCPUs (AMD EPYC).", "Together these used 51 vCPU-hours and 36 s of an H100.", "These runs were for 5 cuts of its faces together."]}}